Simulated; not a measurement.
{"formula": "Zn4TeSe2S", "space_group": "I-42m", "property": "relaxed structure and formation energy", "method": {"name": "r²SCAN", "program": "dft", "known_error": "On compounds other than oxides and halides in our tests, it missed measured formation enthalpies by 0.06 eV per atom and volumes by 1.6% on average. Its competing phases and elements may have used any of our builds. Put on one zero, their energies agreed within 0.13 meV per atom in nine of ten, but about one magnetic run in fifty ended in another state."}, "notes": ["A learned potential took the relaxation's first steps, and DFT finished it. No distortion of lower symmetry was looked for, except any that an order of spins or orbitals brings, so the crystal may be unstable against one.", "The values with spin–orbit coupling rest on a further run, with no atom moved. All the others leave it out.", "The hull is built from a list of measured and predicted phases of these elements, in the same method. Most of those were relaxed by a learned potential and then loosely by DFT, which in a few left the potential's cell as it was.", "Our list of phases has no other structure of this formula, so none was compared.", "The gap in r²SCAN is typically 20 to 30% too narrow, by our tests.", "With spin–orbit coupling a gap in r²SCAN is usually too narrow, so it needn't be nearer the real one than the gap without."], "values": {"formation_energy_eV_per_atom": -0.791, "energy_above_hull_meV_per_atom": 22, "cohesive_energy_eV_per_atom": 2.81, "band_gap_eV": 1.88, "gap_is_direct": true, "least_direct_gap_eV": 1.88, "density_g_per_cm3": 5.17, "volume_Å3_per_atom": 23.23, "magnetic_order": "none", "formation_energy_with_spin_orbit_eV_per_atom": -0.788, "band_gap_with_spin_orbit_eV": 1.76, "least_direct_gap_with_spin_orbit_eV": 1.76, "dimensions_of_bonding": 3, "is_polar": false, "nearest_neighbours_Å": {"Zn–S": 2.35, "Zn–Se": 2.47, "Zn–Te": 2.61}, "neighbours": {"Zn": "1 S at 2.35 Å, 2 Se at 2.47 Å and 1 Te at 2.61 Å [ZnSSe₂Te tetrahedron, angles 105 to 114°]", "Te": "4 Zn at 2.61 Å", "Se": "4 Zn at 2.47 Å", "S": "4 Zn at 2.35 Å"}, "shortest_distances_of_other_pairs_Å": {"Zn–Zn": 3.72}, "lowest_mixture_of_other_formulas": [{"formula": "ZnSe", "space_group": "F-43m", "share_of_atoms": 0.5, "formation_energy_eV_per_atom": -0.851, "structure_is_from": "the Materials Project"}, {"formula": "ZnS", "space_group": "F-43m", "share_of_atoms": 0.25, "formation_energy_eV_per_atom": -0.982, "structure_is_from": "the Materials Project"}, {"formula": "ZnTe", "space_group": "F-43m", "share_of_atoms": 0.25, "formation_energy_eV_per_atom": -0.568, "structure_is_from": "the Materials Project"}], "energy_above_that_mixture_meV_per_atom": 22}, "structure": {"cell": {"a": 5.711, "c": 11.396}, "sites": [["Zn", "8i", 0.2302, 0.2302, 0.3737], ["Te", "2a", 0, 0, 0], ["Se", "4d", 0, 0.5, 0.25], ["S", "2b", 0, 0, 0.5]], "relaxed_in": "r²SCAN", "before_relaxation": {"source": "a calculated one from the Alexandria database", "space_group": "I-42m", "cell": {"a": 5.777, "c": 11.518}, "sites": [["Zn", "8i", 0.2305, 0.2305, 0.374], ["Te", "2a", 0, 0, 0], ["Se", "4d", 0, 0.5, 0.25], ["S", "2b", 0, 0, 0.5]]}}, "notes_on_the_results": {"notes": ["Through its 1 Te, 2 Se and 1 S, Zn shares corners with 12 Zn (Zn–S/Se/Te–Zn 105 to 113°).", "The formation energy is relative to hcp Zn, trigonal Te, trigonal Se and orthorhombic S₈.", "No moments survive from a start with parallel spins.", "The band gap is direct, at Γ."]}, "run_times": {"relaxation_and_ground_state": ["The learned potential PET-MAD, first guess at the structure, which DFT may not use (8 atoms): 14 s on 4 vCPUs (Intel Xeon).", "r²SCAN single point, 3 runs (8 atoms): from 8 s (32 k-points) to 11 s (200 k-points) on 4 vCPUs (AMD EPYC), summing to 30 s.", "r²SCAN relaxation (8 atoms, 75 k-points, 4 steps): 11 s on 4 vCPUs (AMD EPYC).", "r²SCAN single point with band energies, 2 runs (8 atoms, 75 k-points): 5 s (bands at 3 k-points) and 13 s (bands at 38 k-points) on 4 vCPUs (AMD EPYC).", "r²SCAN+SOC single point with band energies (8 atoms, 32 k-points, bands at 7 k-points): 12 s on 4 vCPUs (AMD EPYC).", "r²SCAN+SOC single point with band energies (8 atoms, 32 k-points, with a search for the band edges over many further k-points): 14 s on 16 vCPUs (AMD EPYC).", "Together these used 9.4 vCPU-minutes."]}}